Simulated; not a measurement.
{"formula": "K2Ti8O17", "space_group": "C2/m", "property": "Bader charges", "method": {"name": "r²SCAN, with Bader's analysis of the density", "program": "our DFT code", "known_error": "In our tests on over 100 crystals, our DFT code's and VASP's mean charges of an element differed by 0.01 e in the median, and by about 0.3 e at most, in perchlorates, where our DFT code's match a calculation with all the electrons."}, "notes": ["Sites are numbered by element in the order of the structure's list, and are given only where an element's atoms differ by 0.05 e or more.", "A Bader charge is not an oxidation state: in a salt it's usually smaller, and in an alloy it also counts how the atoms share the space.", "Our own script averages the atoms' charges, and gives any maximum of the density on a bond between two like atoms of a non-metal or metalloid to those atoms.", "The remaining notes are on the crystal's structure and ground state.", "In a wide-gap oxide of Ti, V, Nb, Ta, Mo or W, the gap in r²SCAN is typically 0 to 15% below the measured edge of absorption, by our tests."], "values": {"mean_charges_e": {"K": 0.88, "Ti": 2.32, "O": -1.2}, "charges_of_unlike_sites_e": {"Ti1": 2.36, "Ti2": 2.3, "Ti3": 2.32, "Ti4": 2.32, "O1": -1.17, "O2": -1.16, "O3": -1.08, "O4": -1.16, "O5": -1.14, "O6": -1.28, "O7": -1.28, "O8": -1.28, "O9": -1.21}, "mean_basin_volumes_Å3": {"K": 18.9, "Ti": 7.1, "O": 14.4}}, "structure": {"cell": {"a": 15.752, "b": 3.768, "c": 12.03, "beta": 96.04}, "sites": [["K", "4i", 0.446, 0, 0.1959], ["Ti", "4i", 0.1104, 0, 0.0699], ["Ti", "4i", 0.1522, 0, 0.3272], ["Ti", "4i", 0.1941, 0, 0.5757], ["Ti", "4i", 0.241, 0, 0.8314], ["O", "2a", 0, 0, 0], ["O", "4i", 0.0666, 0, 0.2168], ["O", "4i", 0.108, 0, 0.461], ["O", "4i", 0.1513, 0, 0.7092], ["O", "4i", 0.1693, 0, 0.9344], ["O", "4i", 0.229, 0, 0.1813], ["O", "4i", 0.2722, 0, 0.4325], ["O", "4i", 0.313, 0, 0.6782], ["O", "4i", 0.3615, 0, 0.9161]], "relaxed_in": "r²SCAN", "starting_structure": "a calculated one from the Materials Project"}, "ground_state": {"method": "r²SCAN", "program": "our DFT code", "energy_above_hull_meV_per_atom": 14, "magnetic_order": "none"}, "notes_on_the_results": {"notes": ["The basins leave out 4% of the cell, where the density is under 0.001 electrons per bohr³."]}, "run_times": {"this_property": ["Our DFT code, r²SCAN single point with Bader charges (27 atoms, 120 k-points): 21 s on 16 vCPUs (Intel Xeon)."]}}